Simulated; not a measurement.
{"formula": "Li3AgNp2S6", "space_group": "C2/m", "property": "orbital make-up of the electronic states", "method": {"name": "r²SCAN, with Löwdin's projections of the states", "program": "our DFT code", "known_error": "In our tests on 61 crystals, our DFT code and VASP agreed within 0.05 eV on a centre and 1 point on a share nine times in ten, but another choice of orbitals often changes a share by 10 to 60% of itself, and typically moves a centre by 0.1 eV, or by 0.3 for an early metal's d and 0.7 for a metal's p."}, "notes": ["Our DFT code projects the states on free atoms' orbitals, made orthogonal by Löwdin's method, and our own script averages over energy, so counts and shares are approximate.", "A shell's centre is the mean energy of the middle 80% of its filled states, over all its element's atoms, and its marks are the means around their 10% and 90% points. Its count includes its share of the bonds, so a formally empty shell has one too.", "Energies are from the valence-band top, and states are counted down to −12 eV, or −17 for Np 6d and S 3p. A shell may have gaps between its marks, so its centre is a mean and needn't be a level. Weight in a distant band can pull a mark far out, and the centre too.", "In reality the 5f states of Np are much changed by spin–orbit coupling and by correlation, which are left out, so their figures are only a rough guide.", "The shares of the highest filled and the lowest empty state are means over any states that are degenerate with them. Those within 0.3 eV can differ, since a flatter band nearby can outweigh that state.", "The rest of the states lies in shells that aren't named, such as most elements' outer s, or in no orbital, as between the atoms. Most metals' empty p shells aren't projected on, so their neighbours' counts and shares take in part of that weight.", "The d shell of Np is wide enough to take in part of the neighbours' states, so its weight in the filled states can be too high.", "The remaining notes are on the crystal's structure and ground state.", "A partly filled 5f shell has several states in r²SCAN, and a calculation can end in one that is up to 0.1 eV per atom above the lowest, with another gap and another ranking of the magnetic orders.", "The ground state's moments on neptunium are the spins alone, without the orbital moments that spin–orbit coupling brings. The real moments on neptunium, and their order, may be quite different, or they may vanish.", "r²SCAN puts the filled 5f levels of neptunium too high and the empty ones too low, so the real gap may be much wider than r²SCAN's.", "r²SCAN can choose the wrong magnetic order, or give one to a crystal that really has none."], "structure": {"cell": {"a": 16.467, "b": 3.951, "c": 7.65, "beta": 104.39}, "sites": [["Li", "2a", 0, 0, 0], ["Li", "4i", 0.3395, 0, 0.6713], ["Ag", "2c", 0, 0, 0.5], ["Np", "4i", 0.3437, 0, 0.1901], ["S", "4i", 0.1693, 0, 0.0697], ["S", "4i", 0.1723, 0, 0.5817], ["S", "4i", 0.4969, 0, 0.7571]], "relaxed_in": "r²SCAN", "starting_structure": "a calculated one from the Alexandria database"}, "values": {"filled_shells": {"Ag 4d": {"electrons_per_atom": 9.8, "centre_eV": -3.39, "lower_mark_eV": -4.3, "upper_mark_eV": -1.5}, "Np 6d": {"electrons_per_atom": 2.3, "centre_eV": null, "lower_mark_eV": null, "upper_mark_eV": -2.1}, "Np 5f": {"electrons_per_atom": 3.9, "centre_eV": -1.4, "lower_mark_eV": -2.7, "upper_mark_eV": -0.7}, "S 3p": {"electrons_per_atom": 4.7, "centre_eV": -2.86, "lower_mark_eV": -4.4, "upper_mark_eV": -1.2}}, "shares_within_0.3_eV_of_the_valence_band_top_percent": {"S 3p": 59, "Np 5f": 18, "Ag 4d": 15, "Np 6d": 5, "the rest": 2}, "shares_within_0.3_eV_of_the_conduction_band_bottom_percent": {"Np 5f": 82, "S 3p": 9, "Np 6d": 5, "Ag 4d": 1, "the rest": 3}, "shares_of_the_highest_filled_state_percent": {"S 3p": 65, "Ag 4d": 15, "Np 5f": 14, "Np 6d": 5, "the rest": 1}, "shares_of_the_lowest_empty_state_percent": {"Np 5f": 86, "Np 6d": 6, "S 3p": 5, "the rest": 3}}, "ground_state": {"method": "r²SCAN", "program": "our DFT code", "energy_above_hull_meV_per_atom": 26, "magnetic_order": "antiferromagnetic"}, "notes_on_the_results": {"notes": ["Part of Np 6d lies far down, among the s bands, which pull its lower mark down to −12.7 eV, and can pull its centre too, which comes out at −4.88 eV, so neither is given as a value."]}, "run_times": {"this_property": ["Our DFT code, r²SCAN single point with density of states (24 atoms, 96 k-points, 448-point k-mesh for the density of states, spin-polarised): 3.3 min on 16 vCPUs (Intel Xeon)."]}}